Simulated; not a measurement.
{"formula": "Ba2CeInS5", "space_group": "Cmc2_1", "property": "effective masses", "method": {"name": "r²SCAN+rVV10 without spin–orbit coupling or phonons, as the bare bands' conductivity masses, averaged over each edge's carriers at 300 K", "program": "The DFT code and BoltzTraP2 26.3.1", "known_error": "We have no test on magnets or on bands as narrow as its holes', whose masses depend strongly on the functional, and whose real carriers often hop as small polarons."}, "notes": ["A carrier's mass is the harmonic mean over directions.", "The distance to the next band is the least at one k-point, among the states within 0.1 eV of the edge.", "Spin–orbit coupling on its heavy atoms can change the masses markedly.", "The moments are held in their order, which a real crystal may have lost at 300 K. Another order, even of nearly the same energy, can halve or double a heavy mass.", "Values are capped at 50 mₑ. A heavier mass is only rough, and the interpolation's noise can make it far too light.", "The remaining notes are on the crystal's structure and ground state.", "r²SCAN leaves the 4f electron of trivalent Ce at the Fermi level, which can make an insulator a metal. A partly filled 4f shell has several states in r²SCAN, and a calculation can end in one that is up to 0.1 eV per atom above the lowest.", "Beside the open 4f shell of trivalent Ce, Eu or Yb, the gap in r²SCAN+rVV10 usually opens at the 4f levels, and was 4 to 8 times too narrow in our tests on five oxides.", "r²SCAN+rVV10 can choose the wrong magnetic order, or give one to a crystal that really has none."], "caution": "Some of these results are doubtful; see the notes after them.", "structure": {"cell": {"a": 4.213, "b": 18.107, "c": 12.894}, "sites": [["Ba", "4a", 0, 0.1128, 0], ["Ba", "4a", 0, 0.1319, 0.3695], ["Ce", "4a", 0, 0.2113, 0.6659], ["In", "4a", 0, 0.4549, 0.2417], ["S", "4a", 0, 0.0467, 0.6355], ["S", "4a", 0, 0.2888, 0.0213], ["S", "4a", 0, 0.3194, 0.3141], ["S", "4a", 0, 0.3627, 0.6823], ["S", "4a", 0, 0.4934, 0.9138]], "relaxed_in": "r²SCAN+rVV10", "starting_structure": "a calculated one from the Alexandria database"}, "values": {"electron_mass_mₑ": 0.38, "electron_masses_by_direction_mₑ": {"along a": 0.23, "along c": 0.42, "along b": 0.82}, "electron_density_of_states_mass_mₑ": 0.41, "effective_density_of_conduction_states_at_300_K_per_cm3": 6.7e+18, "distance_to_the_next_conduction_band_of_its_spin_eV": 0.49, "hole_mass_mₑ": "over 50", "hole_masses_by_direction_mₑ": {"along c": "over 50", "along a": "over 50", "along b": "over 50"}, "hole_density_of_states_mass_mₑ": 23, "effective_density_of_valence_states_at_300_K_per_cm3": 2.8e+21, "distance_to_the_next_valence_band_of_its_spin_eV": 0.0}, "ground_state": {"method": "r²SCAN+rVV10", "program": "dft", "energy_above_hull_meV_per_atom": 7, "magnetic_order": "antiferromagnetic", "kind_of_order_is_decided_in_this_method": false}, "notes_on_the_results": {"notes": ["Holes: 160 mₑ along c, 210 along a and 4500 along b, with a harmonic mean of 260. Their density-of-states mass, with all bands and valleys, is 23.4 mₑ. At the edge's own wavevector, the next band of its spin lies 0.01 eV lower. Among the states within 0.1 eV of the edge, that vertical distance falls to zero.", "The gap of these bands, 0.16 eV, is well under HSE06's, 2.28, so a light band's mass is probably too light.", "The conduction band may be cerium's 4f, which r²SCAN misplaces.", "The magnetic cell is twice as large as the crystal's primitive cell. That folds the bands, so the next band can be the same one, brought from another wavevector.", "The remaining notes are on the crystal's structure and ground state.", "Started from a learned potential's guess instead, DFT relaxes the crystal into another form, with space group Cmc2_1 and 27.24 Å³ per atom, which is 3 meV per atom lower.", "The magnetic order is undecided, since the lowest states are too close to rank with confidence."]}, "run_times": {"this_property": ["r²SCAN+rVV10 single point with band energies, 6 runs (36 atoms, 40 k-points, spin-polarised): from 67 s (bands at 24 k-points) to 14 min (bands at 220 k-points) on 16 vCPUs, summing to 47 min.", "BoltzTraP2, band interpolation and Boltzmann transport (36 atoms, 8 bands, 429 irreducible k-points): 7 s on 4 vCPUs (Intel Xeon).", "Together these used 12 vCPU-hours."]}}